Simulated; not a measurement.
{"formula": "MnAl2Si", "space_group": "P6_3/mmc", "property": "surface energy and work function", "of": {"face": "(0 0 0 1)", "termination": "Al, with MnSi at 1.35 Å beneath it as cut"}, "method": {"name": "r²SCAN on a slab", "program": "dft", "known_error": "In our r²SCAN tests on four faces of Fe and Ni, work functions were 0.25 to 1.0 eV too low, and Fe's mean surface energy matched measurement; other magnets' are untested."}, "notes": ["The slab was started in the crystal's magnetic order, and no other was tried at the face.", "The surface stress is rough: in our test on one face of a metal, it went from 0.8 to 1.9 N/m with the mesh and the thickness.", "The moments are sizes, for each element's outermost atoms, however deep those lie. Each is within a sphere whose radius is about 0.4 of its atom's shortest bond, so a change in that bond at the face changes the value by that alone.", "The cut breaks 21.8 Al–Al (2.62 to 2.63 Å) and 14.6 Mn–Al (2.62 Å) bonds per nm², for the two new faces together.", "The slab is bare and stoichiometric. A learned potential (PET-OMat) chose its cut and starting positions, from which r²SCAN relaxed it. A reconstruction may have been missed, and no other thickness was tried.", "The remaining notes are on the crystal's structure and ground state.", "r²SCAN can give a metal moments that are too large, or that the real one lacks, and can choose the wrong order."], "caution": "The crystal's structure or ground state is in some doubt; see the notes after the results.", "values": {"surface_energy_J_per_m2": 1.57, "work_function_eV": 3.7, "tensile_surface_stress_averaged_over_directions_N_per_m": 0.4, "outer_atoms_move_out_from_slab_middle_A": {"Al": -0.1}, "moment_within_spheres_of_topmost_atoms_μB": {"Mn": 1.43}, "their_moment_within_spheres_in_the_crystal_μB": {"Mn": 0.8}}, "structure": {"cell": {"a": 3.983, "c": 7.944}, "sites": [["Mn", "2c", "1/3", "2/3", 0.25], ["Al", "4f", "1/3", "2/3", 0.5798], ["Si", "2b", 0, 0, 0.25]], "relaxed_in": "r²SCAN", "starting_structure": "a calculated one from the Alexandria database", "slab": {"atoms": 32, "thickness_A": 15.9, "surface_cell": {"a": 4.01, "b": 6.86, "gamma": 90.0}}}, "ground_state": {"method": "r²SCAN", "program": "dft", "energy_above_hull_meV_per_atom": 58, "magnetic_order": "antiferromagnetic"}, "notes_on_the_results": {"notes": ["The remaining notes are on the crystal's structure and ground state.", "In its magnetic order, a distortion strains the crystal by up to 0.6%, which is averaged out in the structure that is given."]}, "run_times": {"this_property": ["The learned potential PET-OMat, first guess at the structure, which DFT may not use (16 atoms): 14 s on 4 vCPUs (AMD EPYC).", "The learned potential PET-OMat, screening and relaxations of candidate slabs, 4 runs: from 48 s (at most 96 atoms, 1 face) to 2.7 min (at most 96 atoms, 10 faces) on 16 vCPUs, summing to 6.6 min.", "r²SCAN relaxation in a fixed cell, 4 runs (spin-polarised, cell with vacuum): from 38 s (32 atoms, 54 k-points, 5 steps) to 6.7 min (64 atoms, 25 k-points, 6 steps) on 16 vCPUs (AMD EPYC), summing to 15 min.", "r²SCAN single point, 4 runs (spin-polarised, cell with vacuum): from 42 s (32 atoms, 112 k-points) to 7.6 min (64 atoms, 49 k-points) on 16 vCPUs (AMD EPYC), summing to 15 min.", "r²SCAN single point, 2 runs (16 atoms, spin-polarised): 93 s (980 k-points) and 95 s (1,008 k-points) on 4 vCPUs (AMD EPYC).", "r²SCAN single point, 2 runs (spin-polarised): 61 s (16 atoms, 1,029 k-points) and 65 s (32 atoms, 98 k-points, cell with vacuum) on 16 vCPUs (AMD EPYC).", "r²SCAN relaxation in a fixed cell (32 atoms, 45 k-points, spin-polarised, cell with vacuum, 5 steps): 60 s on 16 vCPUs (AMD EPYC).", "Together these used 11 vCPU-hours.", "These runs were for 5 cuts of its faces together."]}}